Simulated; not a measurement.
{"material": "amorphous Si₄₈Se₂₉Te₂₃", "nominal_atomic_percent": {"Se": 29.0, "Si": 48.0, "Te": 23.0}, "how_its_cells_were_made": "A learned potential (a NEP) cooled 6 melts of about 100 atoms (starting temperature 1200 K) at 0.7 K/ps, under 0.3 GPa, and another, PET-MAD, annealed them. VASP, in r²SCAN+rVV10 without spin, then relaxed each glass's atoms and volume at 0 K. The melts were cooled under a load, which was chosen to bring six trial glasses near their measured densities. So fast a quench leaves more disorder than a real glass has, and the composition may really crystallise or unmix.", "cell": "Number 4 of 6. One cell's values scatter about the glass's.", "atoms_in_the_cell": {"Se": 29, "Si": 48, "Te": 23}, "structure": {"method": "A learned potential's quench, last relaxed in r²SCAN+rVV10 by our DFT code.", "cubic_cell_side_angstrom": 14.412, "positions_angstrom": {"Se": [[12.95, 1.51, 14.31], [7.86, 1.56, 4.12], [7.15, 1.04, 0.32], [5.25, 4.25, 4.1], [9.23, 3.91, 8.19], [3.51, 3.65, 10.51], [13.99, 3.96, 2.76], [0.98, 4.63, 7.91], [3.61, 6.83, 8.55], [9.87, 13.32, 13.15], [5.5, 13.88, 6.63], [4.38, 14.32, 11.28], [4.87, 12.51, 14.01], [2.25, 10.37, 11.42], [12.57, 14.04, 9.2], [13.32, 2.08, 6.42], [10.83, 3.8, 4.86], [7.69, 10.68, 5.84], [9.66, 2.26, 12.19], [5.61, 7.8, 3.77], [0.05, 9.39, 6.73], [6.0, 13.29, 3.06], [3.58, 1.43, 1.39], [7.94, 10.45, 12.96], [10.17, 0.43, 6.69], [3.46, 10.79, 4.76], [1.12, 13.2, 1.53], [1.02, 6.62, 13.79], [13.1, 12.67, 5.71]], "Si": [[10.99, 1.8, 1.09], [9.98, 6.93, 10.42], [8.23, 9.27, 2.16], [6.04, 3.24, 7.33], [4.14, 3.84, 6.08], [13.66, 5.19, 13.99], [7.16, 7.09, 7.63], [7.18, 4.9, 8.61], [8.68, 5.08, 2.35], [3.92, 1.49, 9.72], [2.0, 2.31, 14.32], [12.01, 7.32, 11.52], [12.41, 0.05, 6.97], [9.38, 7.22, 1.82], [12.18, 5.08, 12.21], [9.35, 0.95, 14.02], [1.78, 11.1, 0.88], [2.75, 5.57, 6.83], [10.44, 4.08, 1.15], [14.26, 8.54, 14.21], [8.2, 6.95, 14.11], [6.67, 13.28, 0.85], [4.11, 10.84, 0.99], [1.78, 1.05, 8.97], [1.03, 2.43, 7.25], [0.88, 10.4, 13.25], [5.08, 11.18, 3.11], [5.01, 8.2, 7.34], [12.43, 5.25, 1.6], [4.02, 8.55, 5.19], [10.88, 5.34, 8.91], [10.05, 1.63, 4.75], [10.18, 4.27, 13.19], [2.23, 14.01, 12.07], [8.78, 4.86, 4.69], [13.3, 11.21, 7.49], [6.75, 9.78, 3.89], [7.07, 8.96, 0.06], [5.77, 1.1, 8.29], [12.91, 8.37, 8.11], [7.08, 3.41, 5.24], [0.95, 12.27, 11.16], [2.29, 0.03, 0.02], [14.36, 3.22, 0.61], [6.41, 11.89, 7.41], [8.56, 12.03, 0.09], [14.37, 12.57, 9.04], [8.79, 5.84, 12.13]], "Te": [[2.01, 13.27, 7.78], [2.07, 6.98, 4.84], [7.86, 0.69, 9.61], [11.4, 0.35, 3.09], [11.17, 10.2, 8.34], [11.71, 7.34, 2.85], [7.93, 12.36, 9.38], [8.78, 7.18, 5.68], [3.88, 3.43, 13.03], [13.42, 11.99, 12.74], [2.6, 2.0, 5.36], [6.66, 4.89, 11.11], [4.82, 10.34, 8.66], [11.77, 8.59, 13.67], [9.95, 11.09, 1.95], [14.11, 7.89, 10.26], [0.6, 1.33, 11.21], [4.57, 8.59, 14.39], [12.51, 3.76, 10.09], [0.3, 9.48, 2.14], [6.69, 5.18, 0.78], [12.17, 6.3, 6.94], [8.15, 8.5, 9.52]]}}, "density": {"method": "The volume that VASP's r²SCAN+rVV10 gave after the learned potential's quench.", "known_error": "It was about 4% under the measured density in 32 chalcogenide glasses and films.", "g_per_cm3": 3.65}, "thermal_conductivity": {"method": "Calculated by the harmonic theory of Allen and Feldman, in r²SCAN+rVV10 without spin, by our plane-wave PAW DFT code. That relaxed the cell's atoms again at its volume, to 0.003 eV/Å, and found its force constants by perturbation theory, at 300 eV and Γ. They were interpolated to 4×4×4 wavevectors, with the long-ranged forces of the Born charges. A mode's diffusivity sums its couplings to the others by the heat flux, and we gave that sum's delta function a Gaussian's standard deviation of 0.54 meV, which is four spacings of the lower half of the modes. The modes have Bose–Einstein statistics, and the structure is frozen at every temperature. Anharmonicity, the long free paths of sound waves, any electrons' heat and a film's interfaces are left out.", "known_error": "It usually reads low, and it failed its check on changes. For about 35 chalcogenide glasses and films at room temperature, it gave a median of about 0.75 of the measured value, and 0.6 to 1.15 for eight in ten. Most bulk selenides read about 0.7, as did Ge₂Sb₂Te₅, the best-measured film, while one laboratory's films and two Te-rich glasses mostly read high. It followed the changes among bulk Ge–Ga–Se glasses, but among like tellurides it did worse than assuming none. Other temperatures are unchecked, and many such glasses soften or crystallise below 600 K.", "at_300_k_w_per_m_k": 0.155, "along_x_y_and_z_at_300_k_w_per_m_k": [0.15, 0.191, 0.126], "by_temperature_w_per_m_k": {"100 K": 0.127, "150 K": 0.14, "200 K": 0.148, "250 K": 0.153, "300 K": 0.155, "400 K": 0.159, "500 K": 0.16, "600 K": 0.161}}, "dielectric_response": {"method": "Perturbation theory in r²SCAN+rVV10 by our DFT code, on one shifted k-point, with the ions' part from the harmonic modes at Γ. One soft mode can dominate that part in a cell.", "known_error": "These weren't checked against measurements, and defect levels in a quenched cell's gap can inflate them. In 99 chalcogenide cells the electronic constant was a median 6% above that of a method in VASP, and the static one 9%.", "electronic_dielectric_constant": 7.02, "static_dielectric_constant": 8.63, "mean_born_charges_e": {"Se": -1.35, "Si": 1.21, "Te": -0.84}}, "run_times": ["r²SCAN+rVV10 relaxation, perturbation theory with a field and Allen–Feldman sums in our DFT code (100 atoms): 894 s on 16 vCPUs (AMD EPYC)."]}